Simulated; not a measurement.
{"formula": "Tl2US4", "space_group": "Pbam", "property": "Bader charges", "method": {"name": "r²SCAN+rVV10, with Bader's analysis of the density", "program": "our DFT code", "known_error": "In our tests on over 100 crystals, our DFT code's and VASP's mean charges of an element differed by 0.01 e in the median, and by about 0.3 e at most, in perchlorates, where our DFT code's match a calculation with all the electrons."}, "notes": ["Sites are numbered by element in the order of the structure's list, and are given only where an element's atoms differ by 0.05 e or more.", "A Bader charge is not an oxidation state: in a salt it's usually smaller, and in an alloy it also counts how the atoms share the space.", "Our own script averages the atoms' charges, and gives any maximum of the density on a bond between two like atoms of a non-metal or metalloid to those atoms.", "The values leave out spin–orbit coupling.", "The remaining notes are on the crystal's structure and ground state.", "The ground state's two gaps alone don't show whether spin–orbit coupling has inverted the bands.", "Without spin–orbit coupling, a narrow gap in r²SCAN+rVV10 of a compound of Sb, Te, Hg or Tl can be too wide as well as too narrow.", "With spin–orbit coupling a gap in r²SCAN+rVV10 is usually too narrow, unless the bands are inverted, so it needn't be nearer the real one than the gap without."], "structure": {"cell": {"a": 8.135, "b": 11.665, "c": 4.04}, "sites": [["Tl", "4g", 0.0795, 0.3287, 0], ["U", "2b", 0, 0, 0.5], ["S", "4g", 0.1839, 0.0626, 0], ["S", "4h", 0.1339, 0.8114, 0.5]], "relaxed_in": "r²SCAN+rVV10", "starting_structure": "a calculated one from the Open Quantum Materials Database"}, "values": {"mean_charges_e": {"Tl": 0.65, "U": 2.15, "S": -0.86}, "charges_of_unlike_sites_e": {"S1": -0.9, "S2": -0.83}, "mean_basin_volumes_Å3": {"Tl": 30.3, "U": 17.8, "S": 28.0}}, "ground_state": {"method": "r²SCAN+rVV10", "program": "our DFT code", "energy_above_hull_meV_per_atom": 41, "magnetic_order": "none"}, "run_times": {"this_property": ["Our DFT code, r²SCAN+rVV10 single point with Bader charges (14 atoms, 120 k-points): 19 s on 16 vCPUs (AMD EPYC)."]}}